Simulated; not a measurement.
{"formula": "Tl2Ac2NpS6", "space_group": "C2/m", "property": "electric field gradients and quadrupole couplings", "method": {"name": "r²SCAN+rVV10", "program": "dft", "known_error": "In our tests on 74 crystals, none a known magnet or with a U, 83 quadrupole couplings lay typically 10% from the measured ones, but small ones can be far off, and in four salts with nearly degenerate d orbitals Fe's Mössbauer splittings were mostly 1.6 to 3 times too large."}, "notes": ["The gradients are for atoms at rest. Vzz is the tensor's principal value of largest size. A coupling is the size of eQVzz/h, for the isotope's tabulated quadrupole moment Q (Stone, IAEA, INDC(NDS)-0833, 2021). A site's number counts its element's sites in the structure's order.", "Spin–orbit coupling is left out, which can move the gradients at and beside Tl and Np. In our tests it moved some heavy elements' by next to nothing, and Bi's in Bi₂Se₃ by over half.", "We haven't compared a gradient at Tl and Ac with measurement, so the known error doesn't cover it.", "The gradients are those of the magnetic state, whose order, uneven filling of the orbitals or slight distortion can give a site a gradient or an asymmetry that the structure's symmetry forbids. Where it makes a site's atoms differ, the largest is given. An NQR line leaves out the hyperfine field of that order, which would split it.", "The remaining notes are on the crystal's structure and ground state.", "A partly filled 5f shell has several states in r²SCAN, and a calculation can end in one that is up to 0.1 eV per atom above the lowest, with another gap and another ranking of the magnetic orders.", "The ground state's moments on neptunium are the spins alone, without the orbital moments that spin–orbit coupling brings. The real moments on neptunium, and their order, may be quite different, or they may vanish.", "r²SCAN puts the filled 5f levels of neptunium too high and the empty ones too low, so the real gap may be much wider than r²SCAN's.", "With spin–orbit coupling a gap in r²SCAN+rVV10 is usually too narrow, so it needn't be nearer the real one than the gap without.", "r²SCAN+rVV10 can choose the wrong magnetic order, or give one to a crystal that really has none."], "caution": "Some of these results are doubtful; see the notes after them.", "structure": {"cell": {"a": 7.494, "b": 12.82, "c": 7.643, "beta": 109.13}, "sites": [["Tl", "4g", 0, 0.1685, 0], ["Ac", "4h", 0, 0.3347, 0.5], ["Np", "2c", 0, 0, 0.5], ["S", "4i", 0.2301, 0, 0.2893], ["S", "8j", 0.2211, 0.1548, 0.7029]], "relaxed_in": "r²SCAN+rVV10", "starting_structure": "a calculated one from the Alexandria database"}, "values": {"sites": {"Tl": {"Vzz_1e21_V_per_m2": -5.33, "asymmetry": 0.08}, "Ac": {"Vzz_1e21_V_per_m2": 20.0, "asymmetry": 0.16}, "Np": {"Vzz_1e21_V_per_m2": null}, "S1": {"Vzz_1e21_V_per_m2": -1.37, "asymmetry": 0.91, "Vzz_axis": "at 16° to its shortest bond (to Np)", "isotope": "33S", "quadrupole_coupling_size_MHz": 2.3, "highest_NQR_line_MHz": 1.3}, "S2": {"Vzz_1e21_V_per_m2": -1.9, "asymmetry": 0.65, "Vzz_axis": "towards a neighbouring Ac", "isotope": "33S", "quadrupole_coupling_size_MHz": 3.19, "highest_NQR_line_MHz": 1.7}}}, "ground_state": {"method": "r²SCAN+rVV10", "program": "dft", "energy_above_hull_meV_per_atom": 122, "magnetic_order": "antiferromagnetic"}, "notes_on_the_results": {"notes": ["In 10²¹ V/m², Vzz comes out as +13.4 (asymmetry 0.04) at Np. That isn't given as a value, since the f shell may be partly filled, and this calculation can't be relied on for which of its orbitals are filled.", "By Löwdin's projections, S1's p orbital along the axis of Vzz holds 1.54 electrons, and the two across it 1.53 each on average; S2's p orbital along the axis of Vzz holds 1.58 electrons, and the two across it 1.51 each on average. These counts move charge from anions to cations, so they compare only between sites with like neighbours, and to about 0.03 electron. In our tests an imbalance of under 0.2 electron followed the gradient poorly.", "Where the asymmetry is near 1, Vzz's sign and axis say little."]}, "run_times": {"this_property": ["r²SCAN+rVV10 single point with electric field gradients (22 atoms, 60 k-points, spin-polarised): 9.0 min on 16 vCPUs (Intel Xeon).", "r²SCAN+rVV10 single point (22 atoms, 60 k-points, spin-polarised): 9.2 min on 16 vCPUs (Intel Xeon).", "Together these used 4.9 vCPU-hours."]}}